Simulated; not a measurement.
{"material": "amorphous B₀.₈Al₀.₂O₁.₅ on Si", "family": "amorphous insulators on silicon, germanium and other cubic channels", "design": {"channel": "Si", "host": "B", "guest": "Al", "share": 0.2, "nitrogen": 0}, "what": "one periodic stack of amorphous B₀.₈Al₀.₂O₁.₅ and Si(001), with two interfaces", "formula": "Al12B48O106Si88", "method": "A stack is periodic, with two abrupt interfaces on Si(001), and has no native oxide, interlayer, hydrogen or fixed charge. The insulator has just enough extra anions to take the electrons of the faces' cut bonds. The insulator was melted and quenched between the faces by the learned potential PET-MAD, with every mass set to 25 u, under restraints that keep the channel whole, its back bonds free of anions, the anions apart and the film unpolarised. Then r²SCAN relaxed it for up to about eight steps at one k-point, with the channel's inner planes held, and lined up the two sides by the potentials at their atoms. The insulator's edges are medians over 6 cells of the glass alone, which PET-MAD quenched and r²SCAN relaxed. They are from PBE0 with 1/ε∞ of exact exchange, in one snapshot of PET-MAD's zero-point and 300 K vibrations. The channel's edges are HSE06's at r²SCAN's lattice, with the valence edge raised as spin–orbit coupling raises r²SCAN's. The code is our DFT code, but for the channel's lattice and spin–orbit shift and the glass's ε∞, which are VASP's.", "check_against_measurements": {"summary": "This method failed its check, against internal photoemission from one group on 12 channels and photoemission from seven groups on silicon. Between channels, a change in the insulator's conduction edge over the channel's valence edge was 0.68 eV off (root mean square), where 0.5 was allowed and predicting no change gives 0.70. A change of insulator was 0.69 eV off for electrons, against 0.64, and 0.87 for holes, against 0.92. Without silica, both were about twice as far off as predicting no change. Against internal photoemission, the conduction edges of insulators other than silica lay 0.5 eV too low on silicon, on average, and 0.5 eV too high on germanium. Barriers for holes were 0.7 eV too high on average, and Al₂O₃'s and HfO₂'s on silicon 0.9 to 2.3 eV too high. Nine of the alloy channels weren't compared, SiGe among them. The channel's gap, which the barrier for electrons subtracts, is unchecked, as are the density, the permittivity and the bonds.", "properties": {}}, "caveats": ["The potential feels no long-range field, and it sets where the ions near the interface end up, and so the interface's dipole. Melting eight pairs again in r²SCAN moved their mean barriers by up to 0.7 eV, and the standard errors leave that out.", "A stack has a gap if r²SCAN gives it over 0.3 eV at its one k-point. The others are averaged in, and the mean is unsound if they are the majority.", "By our own rule, a cell is partly crystallised if its cations' strongest Bragg peak is over half a perfect crystal's. Glassy ones have 0.15 to 0.4 of it, and some lie between.", "The hybrid's gaps of these glasses can miss those of real films by about 2 eV either way. Silica's is 9.9 eV against a measured 8.9 (Afanas'ev and Stesmans, 2000)."], "this_stack": {"electron_barrier_ev": 2.596, "hole_barrier_ev": 5.604, "r2scan_gap_at_one_k_point_ev": 1.151}, "mean_of_all_stacks": {"electron_barrier_ev": 2.571, "hole_barrier_ev": 5.628, "percent_with_a_gap": 90.0}, "partly_crystallised": false, "strongest_bragg_peak_of_the_cations": 0.167, "mean_atom_of_the_channel_faces": {"bonds_to_insulator_anions": 2.0, "bonds_to_insulator_cations": 0.0, "bonds_along_the_face": 0.0, "share_with_under_four_bonds": 0.0}, "largest_force_left_ev_angstrom": 0.193, "quench_ps": 14.1, "structure_from_learned_potential": {"lattice_angstrom": [[10.88, 0.0, 0.0], [0.0, 10.88, 0.0], [0.0, 0.0, 35.274]], "sites_fractional": [["Si", 0.0277, 0.0249, 0.391], ["Si", 0.2347, 0.2328, 0.3873], ["Si", 0.967, 0.4849, 0.3819], ["Si", 0.2685, 0.7701, 0.3896], ["Si", 0.4855, 0.9725, 0.3834], ["Si", 0.7755, 0.2702, 0.3836], ["Si", 0.5268, 0.5242, 0.3864], ["Si", 0.7464, 0.7154, 0.3787], ["Si", 0.1246, 0.3746, 0.3493], ["Si", 0.3757, 0.1232, 0.3484], ["Si", 0.1224, 0.8736, 0.3508], ["Si", 0.3735, 0.6249, 0.3502], ["Si", 0.6203, 0.3701, 0.3487], ["Si", 0.8842, 0.1244, 0.3486], ["Si", 0.6325, 0.8699, 0.3465], ["Si", 0.8744, 0.6138, 0.338], ["Si", 0.0025, 0.2516, 0.3087], ["Si", 0.2482, 0.9976, 0.3098], ["Si", 0.0034, 0.7531, 0.3083], ["Si", 0.2501, 0.4999, 0.3105], ["Si", 0.4973, 0.2475, 0.3094], ["Si", 0.7544, 0.0015, 0.3096], ["Si", 0.4993, 0.7479, 0.309], ["Si", 0.7396, 0.49, 0.306], ["Si", 0.125, 0.125, 0.2699], ["Si", 0.375, 0.375, 0.2699], ["Si", 0.125, 0.625, 0.2699], ["Si", 0.375, 0.875, 0.2699], ["Si", 0.625, 0.125, 0.2699], ["Si", 0.875, 0.375, 0.2699], ["Si", 0.625, 0.625, 0.2699], ["Si", 0.875, 0.875, 0.2699], ["Si", 0.0, 0.0, 0.2313], ["Si", 0.25, 0.25, 0.2313], ["Si", 0.0, 0.5, 0.2313], ["Si", 0.25, 0.75, 0.2313], ["Si", 0.5, 0.0, 0.2313], ["Si", 0.75, 0.25, 0.2313], ["Si", 0.5, 0.5, 0.2313], ["Si", 0.75, 0.75, 0.2313], ["Si", 0.125, 0.375, 0.1928], ["Si", 0.375, 0.125, 0.1928], ["Si", 0.125, 0.875, 0.1928], ["Si", 0.375, 0.625, 0.1928], ["Si", 0.625, 0.375, 0.1928], ["Si", 0.875, 0.125, 0.1928], ["Si", 0.625, 0.875, 0.1928], ["Si", 0.875, 0.625, 0.1928], ["Si", 0.0, 0.25, 0.1542], ["Si", 0.25, 0.0, 0.1542], ["Si", 0.0, 0.75, 0.1542], ["Si", 0.25, 0.5, 0.1542], ["Si", 0.5, 0.25, 0.1542], ["Si", 0.75, 0.0, 0.1542], ["Si", 0.5, 0.75, 0.1542], ["Si", 0.75, 0.5, 0.1542], ["Si", 0.125, 0.125, 0.1157], ["Si", 0.375, 0.375, 0.1157], ["Si", 0.125, 0.625, 0.1157], ["Si", 0.375, 0.875, 0.1157], ["Si", 0.625, 0.125, 0.1157], ["Si", 0.875, 0.375, 0.1157], ["Si", 0.625, 0.625, 0.1157], ["Si", 0.875, 0.875, 0.1157], ["Si", 0.9952, 0.0041, 0.0785], ["Si", 0.2491, 0.2514, 0.0784], ["Si", 0.9995, 0.5002, 0.0773], ["Si", 0.2488, 0.7505, 0.0775], ["Si", 0.4996, 0.0035, 0.0764], ["Si", 0.7477, 0.2492, 0.0759], ["Si", 0.4972, 0.5029, 0.0761], ["Si", 0.7484, 0.7518, 0.0781], ["Si", 0.1267, 0.3767, 0.0399], ["Si", 0.3716, 0.1291, 0.0391], ["Si", 0.1199, 0.8764, 0.0424], ["Si", 0.3692, 0.6317, 0.037], ["Si", 0.6223, 0.3733, 0.0376], ["Si", 0.8742, 0.1252, 0.0376], ["Si", 0.63, 0.8817, 0.039], ["Si", 0.8729, 0.625, 0.0404], ["Si", 0.0253, 0.2296, 0.003], ["Si", 0.224, 0.0164, 0.005], ["Si", 0.9811, 0.7688, 0.0047], ["Si", 0.2603, 0.4864, 0.9998], ["Si", 0.4669, 0.2799, 0.0009], ["Si", 0.7778, 0.9758, 0.9988], ["Si", 0.5246, 0.7367, 0.0032], ["Si", 0.7293, 0.5217, 0.0023], ["B", 0.6197, 0.1953, 0.4417], ["O", 0.9552, 0.7107, 0.4695], ["B", 0.1991, 0.3103, 0.8862], ["O", 0.1548, 0.8916, 0.8126], ["O", 0.2069, 0.6483, 0.7014], ["O", 0.0641, 0.605, 0.9106], ["O", 0.6277, 0.4666, 0.5443], ["O", 0.4597, 0.6022, 0.8096], ["B", 0.112, 0.7515, 0.6006], ["B", 0.9042, 0.6502, 0.499], ["B", 0.4442, 0.914, 0.8612], ["Al", 0.9335, 0.9892, 0.8322], ["B", 0.1683, 0.637, 0.7417], ["B", 0.1006, 0.9302, 0.8918], ["B", 0.5031, 0.5177, 0.8338], ["O", 0.0958, 0.7145, 0.7592], ["O", 0.508, 0.6683, 0.9004], ["B", 0.3945, 0.1416, 0.5552], ["B", 0.9522, 0.6281, 0.5693], ["B", 0.2633, 0.8686, 0.7946], ["O", 0.4636, 0.2045, 0.8052], ["O", 0.983, 0.9719, 0.4317], ["B", 0.0728, 0.6982, 0.8837], ["O", 0.7229, 0.0245, 0.9588], ["O", 0.2343, 0.7444, 0.4336], ["O", 0.3233, 0.7631, 0.8034], ["O", 0.2236, 0.1373, 0.7907], ["O", 0.3068, 0.6274, 0.8796], ["B", 0.6685, 0.0186, 0.9242], ["O", 0.1142, 0.8084, 0.8986], ["O", 0.1185, 0.2721, 0.9144], ["O", 0.2984, 0.9492, 0.766], ["B", 0.5085, 0.602, 0.4593], ["B", 0.9259, 0.6762, 0.4324], ["O", 0.2211, 0.4284, 0.7031], ["B", 0.3207, 0.5023, 0.874], ["O", 0.4573, 0.0629, 0.6635], ["O", 0.6315, 0.1286, 0.4771], ["O", 0.3924, 0.3378, 0.6447], ["O", 0.0189, 0.975, 0.6216], ["O", 0.9895, 0.5796, 0.4179], ["B", 0.3961, 0.7098, 0.8871], ["O", 0.2592, 0.3219, 0.7592], ["B", 0.4356, 0.7126, 0.7924], ["O", 0.7907, 0.3646, 0.8486], ["B", 0.2313, 0.4292, 0.7414], ["B", 0.0137, 0.0778, 0.6451], ["B", 0.9358, 0.9767, 0.468], ["B", 0.0714, 0.9652, 0.587], ["B", 0.5494, 0.4617, 0.5147], ["O", 0.9265, 0.8559, 0.8008], ["O", 0.1889, 0.0111, 0.9047], ["O", 0.5503, 0.0562, 0.9182], ["Al", 0.5118, 0.8703, 0.4608], ["B", 0.4663, 0.9501, 0.6808], ["B", 0.1747, 0.2524, 0.7766], ["O", 0.0879, 0.2659, 0.5476], ["O", 0.6477, 0.6106, 0.3917], ["B", 0.1447, 0.2332, 0.6364], ["O", 0.0015, 0.0662, 0.6829], ["B", 0.9887, 0.2298, 0.8111], ["B", 0.0866, 0.0012, 0.7045], ["B", 0.8388, 0.2373, 0.5387], ["O", 0.3765, 0.8317, 0.8817], ["O", 0.8722, 0.3781, 0.3977], ["O", 0.7203, 0.2415, 0.5385], ["O", 0.5235, 0.2151, 0.9628], ["O", 0.1331, 0.1281, 0.4006], ["O", 0.4246, 0.4548, 0.8579], ["O", 0.8218, 0.0278, 0.473], ["B", 0.8966, 0.331, 0.8665], ["B", 0.6809, 0.9345, 0.8592], ["B", 0.1028, 0.6144, 0.9471], ["O", 0.7661, 0.939, 0.8295], ["B", 0.7009, 0.0116, 0.4795], ["O", 0.542, 0.9832, 0.4252], ["B", 0.2146, 0.042, 0.7624], ["O", 0.64, 0.911, 0.4889], ["B", 0.293, 0.4006, 0.6361], ["Al", 0.403, 0.3585, 0.4546], ["Al", 0.3744, 0.1734, 0.6422], ["O", 0.7256, 0.1981, 0.421], ["O", 0.2735, 0.4331, 0.5485], ["O", 0.1989, 0.7558, 0.4997], ["O", 0.9097, 0.1401, 0.5494], ["O", 0.0426, 0.6789, 0.8471], ["O", 0.7679, 0.496, 0.958], ["O", 0.8988, 0.3517, 0.5292], ["O", 0.3667, 0.3853, 0.988], ["O", 0.9913, 0.2902, 0.8451], ["O", 0.2946, 0.3048, 0.4213], ["O", 0.7291, 0.9737, 0.8931], ["B", 0.23, 0.4455, 0.5126], ["O", 0.3778, 0.8612, 0.6766], ["B", 0.5718, 0.7133, 0.9303], ["O", 0.9602, 0.6938, 0.5337], ["O", 0.5088, 0.7689, 0.7685], ["O", 0.1067, 0.0617, 0.5652], ["O", 0.0917, 0.4506, 0.5115], ["O", 0.8349, 0.7432, 0.4159], ["O", 0.6934, 0.6844, 0.9341], ["O", 0.9342, 0.1214, 0.8064], ["B", 0.2675, 0.7941, 0.4695], ["O", 0.9732, 0.2886, 0.9643], ["O", 0.1905, 0.3386, 0.6162], ["O", 0.3181, 0.1903, 0.5289], ["O", 0.1282, 0.0651, 0.7366], ["O", 0.2666, 0.9504, 0.9655], ["Al", 0.7814, 0.483, 0.5381], ["O", 0.1916, 0.5372, 0.9618], ["O", 0.8167, 0.5672, 0.4977], ["O", 0.5184, 0.568, 0.4963], ["O", 0.1884, 0.771, 0.6281], ["O", 0.882, 0.8712, 0.9893], ["O", 0.094, 0.849, 0.5717], ["O", 0.5114, 0.7785, 0.9584], ["O", 0.0012, 0.9418, 0.4987], ["O", 0.059, 0.2851, 0.783], ["O", 0.5814, 0.0318, 0.7751], ["B", 0.2325, 0.5346, 0.6826], ["O", 0.0394, 0.6515, 0.5959], ["B", 0.0316, 0.1525, 0.5543], ["O", 0.3511, 0.12, 0.9334], ["O", 0.389, 0.0106, 0.8458], ["O", 0.2191, 0.166, 0.658], ["B", 0.2692, 0.0225, 0.9329], ["B", 0.4738, 0.1306, 0.9386], ["B", 0.0283, 0.3632, 0.5279], ["O", 0.2288, 0.4321, 0.8873], ["O", 0.3732, 0.8752, 0.3885], ["O", 0.5202, 0.2593, 0.4352], ["O", 0.6147, 0.6176, 0.0021], ["O", 0.624, 0.4868, 0.834], ["O", 0.1249, 0.1224, 0.9926], ["B", 0.8011, 0.8693, 0.7948], ["Al", 0.2347, 0.8051, 0.6737], ["O", 0.2138, 0.5356, 0.7606], ["O", 0.2518, 0.2339, 0.8615], ["O", 0.346, 0.1674, 0.5919], ["O", 0.8649, 0.5462, 0.5749], ["O", 0.907, 0.3355, 0.9047], ["Al", 0.5921, 0.8867, 0.7487], ["O", 0.29, 0.4423, 0.4804], ["O", 0.0267, 0.1944, 0.6287], ["Al", 0.3331, 0.1481, 0.8312], ["O", 0.0006, 0.9787, 0.8748], ["Al", 0.2528, 0.2853, 0.5652], ["O", 0.5215, 0.7149, 0.4467], ["Al", 0.0607, 0.7617, 0.8055], ["B", 0.5246, 0.1198, 0.789], ["B", 0.7332, 0.5648, 0.927], ["O", 0.5103, 0.106, 0.5496], ["Al", 0.0701, 0.8156, 0.5181], ["O", 0.5642, 0.9281, 0.7037], ["Al", 0.5783, 0.2073, 0.5188], ["O", 0.05, 0.6985, 0.9709], ["O", 0.7318, 0.5203, 0.8917], ["B", 0.7126, 0.4563, 0.859], ["O", 0.5094, 0.3476, 0.5015], ["O", 0.1244, 0.8893, 0.6965], ["B", 0.0042, 0.2992, 0.9266], ["O", 0.2675, 0.5226, 0.6464], ["O", 0.3594, 0.8747, 0.4744], ["O", 0.568, 0.8892, 0.854], ["O", 0.4835, 0.5019, 0.4327], ["O", 0.7402, 0.8473, 0.7645]]}, "structure_after_r2scan": {"lattice_angstrom": [[10.88, 0.0, 0.0], [0.0, 10.88, 0.0], [0.0, 0.0, 35.274]], "sites_fractional": [["Si", 0.0279, 0.03, 0.3898], ["Si", 0.2339, 0.2381, 0.387], ["Si", 0.9653, 0.4867, 0.3808], ["Si", 0.2703, 0.7761, 0.3884], ["Si", 0.485, 0.9802, 0.3829], ["Si", 0.7745, 0.2725, 0.3816], ["Si", 0.5296, 0.5311, 0.3841], ["Si", 0.7482, 0.7207, 0.3781], ["Si", 0.1247, 0.3787, 0.3494], ["Si", 0.3743, 0.1283, 0.3483], ["Si", 0.1219, 0.8771, 0.3508], ["Si", 0.3738, 0.6296, 0.3497], ["Si", 0.6189, 0.3723, 0.3479], ["Si", 0.884, 0.1264, 0.3479], ["Si", 0.6326, 0.8753, 0.3473], ["Si", 0.8756, 0.6188, 0.3376], ["Si", 0.0038, 0.2536, 0.3085], ["Si", 0.2492, 0.9994, 0.3096], ["Si", 0.0055, 0.7554, 0.3077], ["Si", 0.2511, 0.5016, 0.3101], ["Si", 0.4973, 0.2484, 0.3086], ["Si", 0.7549, 0.0023, 0.3091], ["Si", 0.5018, 0.7508, 0.309], ["Si", 0.7411, 0.4922, 0.3059], ["Si", 0.125, 0.125, 0.2699], ["Si", 0.375, 0.375, 0.2699], ["Si", 0.125, 0.625, 0.2699], ["Si", 0.375, 0.875, 0.2699], ["Si", 0.625, 0.125, 0.2699], ["Si", 0.875, 0.375, 0.2699], ["Si", 0.625, 0.625, 0.2699], ["Si", 0.875, 0.875, 0.2699], ["Si", 0.0, 0.0, 0.2313], ["Si", 0.25, 0.25, 0.2313], ["Si", 0.0, 0.5, 0.2313], ["Si", 0.25, 0.75, 0.2313], ["Si", 0.5, 0.0, 0.2313], ["Si", 0.75, 0.25, 0.2313], ["Si", 0.5, 0.5, 0.2313], ["Si", 0.75, 0.75, 0.2313], ["Si", 0.125, 0.375, 0.1928], ["Si", 0.375, 0.125, 0.1928], ["Si", 0.125, 0.875, 0.1928], ["Si", 0.375, 0.625, 0.1928], ["Si", 0.625, 0.375, 0.1928], ["Si", 0.875, 0.125, 0.1928], ["Si", 0.625, 0.875, 0.1928], ["Si", 0.875, 0.625, 0.1928], ["Si", 0.0, 0.25, 0.1542], ["Si", 0.25, 0.0, 0.1542], ["Si", 0.0, 0.75, 0.1542], ["Si", 0.25, 0.5, 0.1542], ["Si", 0.5, 0.25, 0.1542], ["Si", 0.75, 0.0, 0.1542], ["Si", 0.5, 0.75, 0.1542], ["Si", 0.75, 0.5, 0.1542], ["Si", 0.125, 0.125, 0.1157], ["Si", 0.375, 0.375, 0.1157], ["Si", 0.125, 0.625, 0.1157], ["Si", 0.375, 0.875, 0.1157], ["Si", 0.625, 0.125, 0.1157], ["Si", 0.875, 0.375, 0.1157], ["Si", 0.625, 0.625, 0.1157], ["Si", 0.875, 0.875, 0.1157], ["Si", 0.9971, 0.0024, 0.0771], ["Si", 0.2504, 0.2494, 0.0782], ["Si", 0.0014, 0.4988, 0.0771], ["Si", 0.2495, 0.7498, 0.077], ["Si", 0.5016, 0.0012, 0.0761], ["Si", 0.7507, 0.2452, 0.076], ["Si", 0.498, 0.502, 0.0765], ["Si", 0.7509, 0.7494, 0.0775], ["Si", 0.1272, 0.3735, 0.0393], ["Si", 0.3726, 0.1262, 0.0385], ["Si", 0.1205, 0.8723, 0.0402], ["Si", 0.3719, 0.6305, 0.0364], ["Si", 0.6206, 0.3673, 0.039], ["Si", 0.8762, 0.1249, 0.0351], ["Si", 0.6313, 0.8782, 0.0378], ["Si", 0.8765, 0.6226, 0.0392], ["Si", 0.0306, 0.2284, 0.0002], ["Si", 0.2265, 0.0148, 0.0038], ["Si", 0.9808, 0.7657, 0.0017], ["Si", 0.2629, 0.4839, 0.0008], ["Si", 0.4663, 0.2785, 0.0007], ["Si", 0.7787, 0.9719, 0.9978], ["Si", 0.5314, 0.7288, 0.0017], ["Si", 0.7306, 0.5116, 0.0046], ["B", 0.6218, 0.2044, 0.4407], ["O", 0.9413, 0.6961, 0.4722], ["B", 0.234, 0.336, 0.8875], ["O", 0.1381, 0.8945, 0.8099], ["O", 0.2233, 0.6617, 0.6956], ["O", 0.0906, 0.6006, 0.9075], ["O", 0.5906, 0.4967, 0.5489], ["O", 0.4939, 0.6528, 0.8114], ["B", 0.0971, 0.7528, 0.5984], ["B", 0.8825, 0.6376, 0.5011], ["B", 0.4557, 0.9454, 0.8579], ["Al", 0.9773, 0.9651, 0.8266], ["B", 0.1925, 0.6504, 0.7363], ["B", 0.1111, 0.9227, 0.8907], ["B", 0.5351, 0.5584, 0.8327], ["O", 0.1114, 0.7173, 0.7544], ["O", 0.5574, 0.7097, 0.8923], ["B", 0.4361, 0.1562, 0.5571], ["B", 0.9399, 0.6158, 0.5705], ["B", 0.2551, 0.8818, 0.7949], ["O", 0.4743, 0.2157, 0.8006], ["O", 0.9825, 0.9745, 0.4307], ["B", 0.1006, 0.6911, 0.8804], ["O", 0.7196, 0.0199, 0.9578], ["O", 0.2327, 0.7474, 0.4323], ["O", 0.3195, 0.7791, 0.8044], ["O", 0.2299, 0.1565, 0.7886], ["O", 0.3513, 0.6464, 0.8854], ["B", 0.6713, 0.0205, 0.9226], ["O", 0.1435, 0.8024, 0.8936], ["O", 0.1456, 0.2971, 0.9125], ["O", 0.292, 0.9627, 0.7673], ["B", 0.5063, 0.6184, 0.4564], ["B", 0.9192, 0.6711, 0.4332], ["O", 0.2105, 0.4427, 0.6984], ["B", 0.3674, 0.523, 0.8778], ["O", 0.481, 0.0691, 0.6622], ["O", 0.6377, 0.1489, 0.4785], ["O", 0.4073, 0.3421, 0.6442], ["O", 0.0111, 0.9801, 0.6175], ["O", 0.9849, 0.5768, 0.4187], ["B", 0.4353, 0.7383, 0.8858], ["O", 0.2495, 0.3361, 0.755], ["B", 0.435, 0.7407, 0.7909], ["O", 0.8351, 0.4228, 0.8447], ["B", 0.2361, 0.4434, 0.7364], ["B", 0.021, 0.0809, 0.6412], ["B", 0.9257, 0.975, 0.4656], ["B", 0.0593, 0.9641, 0.5822], ["B", 0.5343, 0.4894, 0.5146], ["O", 0.9251, 0.8295, 0.798], ["O", 0.1885, 0.0125, 0.9044], ["O", 0.5565, 0.0659, 0.9149], ["Al", 0.5052, 0.8822, 0.4597], ["B", 0.4851, 0.949, 0.6747], ["B", 0.172, 0.2686, 0.7759], ["O", 0.1135, 0.2648, 0.5427], ["O", 0.6529, 0.6124, 0.3906], ["B", 0.1629, 0.2337, 0.6339], ["O", 0.014, 0.0715, 0.6792], ["B", 0.996, 0.2156, 0.8115], ["B", 0.105, 0.0169, 0.701], ["B", 0.8656, 0.2749, 0.5306], ["O", 0.402, 0.8563, 0.8794], ["O", 0.8694, 0.3807, 0.3962], ["O", 0.7463, 0.3123, 0.5337], ["O", 0.5238, 0.217, 0.9618], ["O", 0.1317, 0.1339, 0.4008], ["O", 0.4569, 0.4842, 0.8533], ["O", 0.8131, 0.0305, 0.4689], ["B", 0.9191, 0.3547, 0.8647], ["B", 0.6936, 0.9506, 0.856], ["B", 0.1092, 0.6156, 0.9458], ["O", 0.7859, 0.9407, 0.8284], ["B", 0.6946, 0.0239, 0.4794], ["O", 0.5369, 0.999, 0.4254], ["B", 0.2183, 0.0612, 0.7612], ["O", 0.627, 0.929, 0.4898], ["B", 0.3088, 0.4037, 0.6338], ["Al", 0.4102, 0.3695, 0.4513], ["Al", 0.3931, 0.1775, 0.6418], ["O", 0.7256, 0.2009, 0.4194], ["O", 0.3112, 0.4294, 0.5485], ["O", 0.1887, 0.7579, 0.498], ["O", 0.9142, 0.1681, 0.5444], ["O", 0.0724, 0.6662, 0.8433], ["O", 0.7681, 0.4719, 0.9608], ["O", 0.9409, 0.3622, 0.5155], ["O", 0.3679, 0.3841, 0.9866], ["O", 0.9736, 0.2585, 0.8467], ["O", 0.2936, 0.3112, 0.4215], ["O", 0.734, 0.9739, 0.8918], ["B", 0.259, 0.4558, 0.5141], ["O", 0.393, 0.8675, 0.6652], ["B", 0.603, 0.715, 0.9282], ["O", 0.9452, 0.6795, 0.5348], ["O", 0.4814, 0.7911, 0.7599], ["O", 0.0979, 0.0584, 0.5599], ["O", 0.1263, 0.4696, 0.516], ["O", 0.8335, 0.7444, 0.4169], ["O", 0.7163, 0.6652, 0.9351], ["O", 0.9734, 0.0999, 0.8011], ["B", 0.2618, 0.7959, 0.4686], ["O", 0.9892, 0.2887, 0.9599], ["O", 0.2094, 0.3387, 0.6137], ["O", 0.3612, 0.1916, 0.5282], ["O", 0.1405, 0.0856, 0.7329], ["O", 0.2762, 0.9532, 0.964], ["Al", 0.7455, 0.4837, 0.5426], ["O", 0.1899, 0.5398, 0.9642], ["O", 0.7892, 0.5618, 0.5011], ["O", 0.5086, 0.5936, 0.4944], ["O", 0.1798, 0.7756, 0.6243], ["O", 0.8817, 0.8683, 0.9863], ["O", 0.0748, 0.8451, 0.5687], ["O", 0.5293, 0.7665, 0.9558], ["O", 0.9798, 0.9309, 0.4973], ["O", 0.0584, 0.296, 0.7864], ["O", 0.5758, 0.0461, 0.7638], ["B", 0.2398, 0.5454, 0.6775], ["O", 0.0258, 0.6495, 0.5966], ["B", 0.0383, 0.1606, 0.5495], ["O", 0.3555, 0.1218, 0.9294], ["O", 0.3817, 0.0318, 0.8433], ["O", 0.2367, 0.1678, 0.656], ["B", 0.2738, 0.025, 0.9317], ["B", 0.4774, 0.135, 0.9366], ["B", 0.062, 0.3711, 0.5236], ["O", 0.2919, 0.4443, 0.8959], ["O", 0.3727, 0.8835, 0.3895], ["O", 0.5216, 0.266, 0.4333], ["O", 0.6167, 0.6071, 0.0004], ["O", 0.6572, 0.5307, 0.8319], ["O", 0.1286, 0.1197, 0.9895], ["B", 0.802, 0.8654, 0.7954], ["Al", 0.247, 0.8168, 0.6669], ["O", 0.2498, 0.5532, 0.7542], ["O", 0.2637, 0.2721, 0.8559], ["O", 0.3685, 0.1681, 0.5914], ["O", 0.8564, 0.5283, 0.5757], ["O", 0.9428, 0.3747, 0.9017], ["Al", 0.5931, 0.8907, 0.7443], ["O", 0.3067, 0.4528, 0.4802], ["O", 0.0463, 0.1954, 0.6247], ["Al", 0.3421, 0.1736, 0.8286], ["O", 0.0063, 0.9584, 0.8734], ["Al", 0.2763, 0.2812, 0.5625], ["O", 0.524, 0.7298, 0.4427], ["Al", 0.0657, 0.7462, 0.8016], ["B", 0.5271, 0.1298, 0.7824], ["B", 0.7356, 0.54, 0.93], ["O", 0.559, 0.1502, 0.5555], ["Al", 0.0486, 0.7994, 0.5129], ["O", 0.5812, 0.9126, 0.6968], ["Al", 0.5989, 0.2441, 0.5179], ["O", 0.0421, 0.7019, 0.9646], ["O", 0.71, 0.4854, 0.8964], ["B", 0.7335, 0.4815, 0.8585], ["O", 0.5253, 0.3737, 0.4975], ["O", 0.1532, 0.9082, 0.6935], ["B", 0.0295, 0.3192, 0.9245], ["O", 0.2837, 0.5272, 0.6426], ["O", 0.3544, 0.875, 0.4747], ["O", 0.5761, 0.9369, 0.8446], ["O", 0.4857, 0.5144, 0.4309], ["O", 0.7288, 0.8469, 0.767]]}, "definitions": "The barrier for holes is the channel's valence edge less the insulator's, and that for electrons is the insulator's conduction edge less the channel's. By our own rule, the glass's valence edge passes over one filled level for every 20 anions, which in oxides usually puts it 0.2 to 0.7 eV under the highest, and with nitrogen can put it further. Its conduction edge passes over up to as many empty levels that are spread over fewer than ten atoms.", "run_times": ["r²SCAN and HSE06 on the channel's crystal in our DFT code (8 atoms): 26 s on 16 vCPUs (Intel Xeon).", "melt, quench and vibrations of the glass with PET-MAD, 6 runs (125 atoms): 2,141 to 2,921 s each on 4 vCPUs (AMD EPYC).", "r²SCAN relaxation of the glass in our DFT code, 6 runs (125 atoms): 354 to 1,582 s each on 16 vCPUs (AMD EPYC, Intel Xeon).", "levels of the glass in our DFT code, once with HSE06 and twice with dielectric-dependent PBE0, 6 runs (125 atoms): 179 to 398 s each on 16 vCPUs (AMD EPYC, Intel Xeon).", "melt and quench of the insulator on the channel with PET-MAD, 10 runs (254 atoms): 858 to 1,445 s each on 16 vCPUs (AMD EPYC, Intel Xeon).", "r²SCAN relaxation of the stack in our DFT code, 10 runs (254 atoms): 155 to 271 s each on 16 vCPUs (AMD EPYC, Intel Xeon)."]}